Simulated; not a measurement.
{"formula": "LaAuO", "space_group": "P4/nmm", "property": "point defect", "of": {"defect": "La vacancy"}, "method": {"name": "r²SCAN supercell at one k-point, searched from several starting structures in PBEsol, corrected for its size, and set against HSE06's band edges", "program": "VASP 6.6.1, with our DFT code for the band edges and the permittivity, and pydefect 0.10.1 for the correction"}, "notes": ["Charges from +3 to −1 were calculated, in a supercell of 48 atoms whose images lie 11.1 Å apart. There, at one mean-value k-point, away from Γ, VASP relaxed 15 defect structures with PBEsol, and then, with r²SCAN, the best at each charge that the defect held. A relaxation stops, often at its first step in the second functional, once it is predicted to gain under 4 meV more in the first or 8 meV in the second, and that gain is counted. One that runs out of steps may have up to 50 meV left. The size correction (after Kumagai and Oba) uses a static permittivity of 19 to 27 by axis.", "Only the nearest neighbours are listed, so longer bonds may be left out."], "caution": "Some of these results are doubtful; see the notes after them.", "structure": {"origin_choice": 2, "cell": {"a": 4.05, "c": 7.562}, "sites": [["La", "2c", 0.25, 0.25, 0.1633], ["Au", "2c", 0.25, 0.25, 0.587], ["O", "2a", 0.75, 0.25, 0]], "relaxed_in": "r²SCAN", "starting_structure": "a calculated one, made by putting other elements into a structure from the Materials Project or the Crystallography Open Database and relaxing it with the learned potential PET-OMat"}, "values": {"stable_charges": null, "transition_levels": null, "formation_energy_with_fermi_level_at_valence_band_top_eV": null, "formation_energy_with_fermi_level_in_mid_gap_eV": null}, "ground_state": {"method": "r²SCAN", "program": "our DFT code", "energy_above_hull_meV_per_atom": 0, "magnetic_order": "none"}, "notes_on_the_results": {"notes": ["The band edges are HSE06's, by our DFT code, 0.4 eV apart. Aligned by the mean electrostatic potential, HSE06's valence-band top lies 0.01 eV below r²SCAN's, and its conduction-band bottom 0.12 eV below r²SCAN's, whose gap is 0.49 eV with the supercell's settings. These values leave out spin–orbit coupling, which narrows the ground state's gap by 0.04 eV. Unless it is said below, a deep level stays put while those edges move, so its depth changes by that edge's shift.", "The defect's levels aren't settled, since at a charge of +2 the whole cell rearranged. Started from the same rearrangement, the perfect supercell falls by 0.11 eV in PBEsol, so at the search's rough settings the crystal itself isn't stable.", "The study goes on without counting those runs of the defect, so none of the numbers below is settled. As the Fermi level rises through the gap, the defect's charge goes from +3 to +1, then −1. (+3/+1) isn't settled: at a charge of +2, a state that holds its electron may be missing. Whatever that state's energy, the charges +3 and +1 cross 0.02 eV above the valence-band top and 0.36 eV below the conduction-band bottom. The charge of +1 may not be stable at all, since the state at a charge of +2 may lie lower. (+1/−1) lies 0.25 eV above the valence-band top and 0.12 eV below the conduction-band bottom. It takes more than one electron at once, but there the charge 0 lies 0.07 eV higher, so near that a negative U isn't shown.", "At a charge of +1, one Au atom nearby moves 1.2 Å towards the site, and then has 4 Au at 2.79 to 2.84 Å. At a charge of +3, one Au atom nearby moves 1.1 Å towards the site, and then has 4 Au at 2.83 Å. At a charge of −1, one Au atom nearby moves 1.2 Å towards the site, and then has 4 Au at 2.82 to 2.85 Å.", "Formation energy, not settled: 4.74 eV with the Fermi level in mid-gap (4.51 eV at the valence-band top and 4.68 eV at the conduction-band bottom), under the conditions of growth that favour the defect most, with a chemical potential, counted from the element at 0 K, of −2.85 eV for La, in equilibrium with solid La₂O₃ from the Materials Project and solid La₁₄Au₅₁ from the Materials Project. Under the conditions that favour it least, it costs 1.36 eV more.", "At a charge of 0 the defect can capture an electron from the conduction-band bottom, which frees 0.19 eV. Its luminescence isn't settled, since its levels aren't, so these numbers are only for information. The atoms then move, by 8.5 amu^½ Å in mass-weighted distance, and give 0.37 eV to phonons, which is more than that, so it gives off no light. Of that relaxation, 0.08 eV is the correction for the cell's size, mostly for the ions' polarisation beyond it. The motion and its forces are only those within the cell. By the forces that set off that motion, the phonons' mean energy is 14 meV, and so the Huang–Rhys factor is 26. The two states' parabolas cross 0.02 eV up, which is the classical barrier to capture without light. Any error in HSE06's gap passes into these energies. This capture is at the level (0/−1), 0.18 eV above the valence-band top and 0.19 eV below the conduction-band bottom. That isn't among the levels above, since the state at a charge of 0 misses being stable by 0.07 eV where it comes nearest. In that state, with one unpaired electron and 58% of the atoms' spin on four Au, one Au atom nearby moves 1.2 Å towards the site, and then has 4 Au at 2.81 to 2.85 Å.", "At a charge of +3 and +2 at least one starting structure didn't settle, or rearranged the whole cell, and is left out. Much of the conduction-band bottom lies on La, whose 4f levels r²SCAN misplaces, so the defect's levels are less sure than usual. Not every starting structure settled in the search for a distortion that traps an electron at a charge of +3, so a lower state at a charge of +2 may have been missed.", "These further numbers aren't settled. A state at a charge of +2 isn't counted, since a carrier might trap itself more deeply. If it is counted, then by r²SCAN's own states, at +3, +2, +1, 0 and −1, the metastable (+3/+2) lies 0.08 eV above the valence-band top. A carrier in a wide orbital is counted from its band edge there, and moves with it from r²SCAN to HSE06. The energy of so spread a hole depends on the cell. At its one k-point, the perfect crystal's highest filled level lies 0.10 eV below the valence-band top.", "The remaining notes are on the crystal's structure and ground state.", "In r²SCAN, a gap as narrow as this crystal's is often half the real one, or less."], "on_the_method": {"known_error": "This sort of defect wasn't checked systematically, but donors' levels deeper than 0.1 eV were 0.4 eV from measured ones on average, and anion vacancies' 0.6 eV; formation energies were 0.5 eV off for Schottky and Frenkel pairs, nearly all in halides, and a like calculation of neutral oxygen vacancies was 0.8 eV off."}}, "run_times": {"this_property": ["Our DFT code, r²SCAN single point (6 atoms, 64 k-points): 5 s on 4 vCPUs (Intel Xeon 6975P-C).", "Our DFT code, HSE06 single point with band energies (6 atoms, 128 k-points, bands at 3 k-points): 47 s on 16 vCPUs (AMD EPYC).", "Our DFT code, r²SCAN single point with band energies (6 atoms, 144 k-points, bands at 4 k-points): 7 s on 4 vCPUs (AMD EPYC).", "Our DFT code, r²SCAN DFPT Γ-point phonons, permittivity and Born charges with their ground state (6 atoms, 192 k-points, 1,183-point k-mesh for the density and further k-points of its own for the field's response): 78 s on 4 vCPUs (Intel Xeon 6975P-C).", "pydefect, finite-size charge corrections, 20 runs: 2 to 5 s each on 4 vCPUs (AMD EPYC), summing to 50 s.", "Its runs, timed or not, include those on the perfect crystal, and any on an element, but not those behind its hull of competing phases."]}}